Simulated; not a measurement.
{"step": "SiHOCH(CH3)2* → CH3CH(CH3)O* + SiH*", "face": "Ti₅Si₃(0001)", "about": "Part of a network of reactions for the thermal atomic layer deposition of Ti5Si3 on itself. The slab was cut from the crystal at rev-vdW-DF2's lattice (a = 7.444, c = 5.105 Å), and is 7.7 Å thick, with its lowest 53% of atoms held and Si and Ti outermost. In rev-vdW-DF2 it had the lowest surface energy of 13 endings of 3 low-index faces that aren't polar, each in its smallest cell, at chemical potentials midway between those of the film's equilibria with its two neighbouring solids. It's a magnet in rev-vdW-DF2, with up to 0.3 μB on an atom, and the learned potentials that proposed its structures take no spin. In rev-vdW-DF2's tests of this slab with Cl, CO and an adatom, a finer k-mesh than the energies' moved an energy of adsorption by up to 0.005 eV (0.2%), and more held layers by 0.08 eV (3.8%), where the percentages are of those energies' mean size. The moments lie in the slab's held underside, and the calculated crystal has none. They vary by a few μB a cell with the method and the k-mesh, at little cost in energy. r²SCAN+rVV10 would make the clean slab a stronger magnet, and 10 meV an atom lower than without spin, but that state isn't used.", "method": "Plane-wave PAW DFT in our DFT code. rev-vdW-DF2 made the structures and vibrations, from starts that learned potentials proposed, and r²SCAN+rVV10, optB88-vdW and RPBE are single points on those structures. optB88-vdW is close kin to rev-vdW-DF2, so their agreement shows little, and RPBE has no dispersion, so it binds large fragments too weakly. A star marks what is adsorbed. Each fragment is alone in its cell on a clean face, where a film that grows is crowded and rough. Energies are electronic, with no zero-point energy unless they say so. The slab is Ti54Si36, with its lowest 48 atoms held, in a cell of 1.44 nm² by 25 Å, with a dipole correction. Its k-mesh is 2×2 shifted for structures and 3×3 shifted for energies, which are extrapolated from a Gaussian smearing of 0.2 eV. Each energy had a search for lower electronic states. rev-vdW-DF2's also tested for a magnet, and the other methods have spin only where it found one. Wavenumbers are with the slab held still, so by the reduced mass the stretch of a bond to one of its atoms is too low, by up to about half where that atom is much the lighter. Reactants and products are each at their lowest found, and apart, from runs that aren't among those timed here. Atoms count as bonded within 1.22 times the sum of their covalent radii plus 0.1 Å, and hollows of different stacking aren't told apart.", "search": "The learned potential PET-MAD began 18 scans and 40 guesses with the bonds half made, and refined the lowest, which it also tried at 24 other places. Another learned potential climbed from 32 copies of the lowest tops. DFT tried 3 of the lowest paths, and a lower one may exist. Moves between sites and conformers are taken to be faster than the step. One calculator jumped between all these structures, which is the likely cause of any warning on its trajectory's energy.", "known_errors": ["Against 15 barriers of small molecules on Ru, Rh, Ir and NiAl, derived from measurements (three are those of functionals that match molecular beams, one of them RPBE), the mean absolute error was 0.41 eV (46% of the mean size) in rev-vdW-DF2, 0.50 (55%) in r²SCAN+rVV10, 0.35 (39%) in optB88-vdW and 0.16 (18%) in RPBE. On average rev-vdW-DF2 put the 7 from the gas 0.56 eV (77%) too low, the 5 splittings on the surface 0.29 eV (31%) too low and the 3 recombinations 0.28 eV (22%) too high. In rev-vdW-DF2, 29 differences between them of over 0.2 eV (0.87 on average) were 58% off, and 86% had the right sign. So rev-vdW-DF2 missed our pass mark (0.2 eV and 25%, with differences under 50% off and 85% right in sign). RPBE met it. Trends between faces are barely tested. No measured case had a halogen, a precursor or a large ligand, or was on Mo or a silicide.", "A random 162 steps were searched again on PET-MAD alone, about three times as hard and from another seed. In rev-vdW-DF2 its top was over 0.1 eV lower (about 14% of a typical barrier) in 24, and that much higher in 11. Only 10 of the lower ones were converged saddles that lead to the products, and those were at most 0.5 eV lower.", "As a test of the program alone, VASP made r²SCAN+rVV10 single points on the same structures for 1099 steps of smaller fragments without spin. Its barriers differed from our DFT code's by a mean 0.004 eV (0.6% of their mean size), and by at most 0.03."], "outcome": "The top is a saddle that was converged on DFT's forces, with a negative curvature along its mode. DFT relaxations from its two sides gave the structures before and after it. Those could stop at 0.05 eV/Å, so either may be a shelf and no true minimum.", "top_above_the_reactants_eV": {"rev-vdW-DF2": 0.36, "r²SCAN+rVV10": 0.46, "optB88-vdW": 0.35, "RPBE": 0.28, "range": "0.18 eV, 50% of their mean size (0.11 eV without RPBE)"}, "reaction_energy_eV": {"rev-vdW-DF2": -1.01, "r²SCAN+rVV10": -1.04, "optB88-vdW": -0.96, "RPBE": -0.6, "range": "0.44 eV, 49% of their mean size (0.08 eV without RPBE)", "signs": "agree"}, "rates": {"about": "By transition-state theory, at kT/h over the highest in free energy of the top and the two sides, with no tunnelling, diffusion or count of equivalent paths. Where two fragments meet, a constant is per site, and is to be multiplied by both coverages. The adsorbate's atoms vibrate harmonically on a rigid slab, with imaginary modes and those under 50 cm⁻¹ raised to that, which understates the entropy of what is loosely bound.", "°C": [200, 300, 400], "forward": {"rev-vdW-DF2_zero_point_change_to_the_top_eV": -0.04, "rev-vdW-DF2_prefactor_over_the_top_at_300_°C_per_s": "1.1e+13", "log10_rate_constant_per_s": {"rev-vdW-DF2": [9.6, 10.2, 10.7], "r²SCAN+rVV10": [8.5, 9.3, 9.9], "optB88-vdW": [9.6, 10.2, 10.7], "RPBE": [10.3, 10.8, 11.2], "range": [1.8, 1.5, 1.3], "range_without_RPBE": [1.1, 0.9, 0.8]}}, "backward": {"rev-vdW-DF2_zero_point_change_to_the_top_eV": 0.0, "rev-vdW-DF2_prefactor_over_the_top_at_300_°C_per_s": "9.9e+12", "log10_rate_constant_per_s": {"rev-vdW-DF2": [-1.5, 1.0, 2.8], "r²SCAN+rVV10": [-3.0, -0.2, 1.8], "optB88-vdW": [-1.0, 1.4, 3.2], "RPBE": [3.6, 5.2, 6.4], "range": [6.6, 5.4, 4.6], "range_without_RPBE": [2.0, 1.6, 1.4]}}}, "in_rev-vdW-DF2": {"apart": {"SiHOCH(CH3)2*": "O to 1 Ti; Si to 3 Ti; H to 1 Ti", "CH3CH(CH3)O*": "O to 3 Ti", "SiH*": "Si to 1 Si and 3 Ti; H to 1 Ti"}, "along_the_path": {"before": {"eV_against_the_top_on_the_structures_mesh": -0.36, "parting_O11–Si12_Å": 1.78, "bonded": "O to 1 Ti; Si to 3 Ti; H to 1 Ti"}, "top": {"eV_against_the_top_on_the_structures_mesh": 0.0, "parting_O11–Si12_Å": 2.46, "bonded": "O to 1 Ti; Si to 1 Si and 3 Ti; H to 1 Ti"}, "after": {"eV_against_the_top_on_the_structures_mesh": -0.08, "parting_O11–Si12_Å": 3.13, "bonded": "O to 1 Ti; Si to 1 Si and 3 Ti; H to 1 Ti"}}, "at_the_top": {"bonds_to_the_slab_Å": {"O11–Ti(s)": [1.83], "Si12–Ti(s)": [2.43, 2.58, 2.83], "Si12–Si(s)": [2.85], "H13–Ti(s)": [2.05]}, "own_bonds_Å": {"C1–C5": 1.52, "C5–C7": 1.52, "C5–O11": 1.43, "Si12–H13": 1.56}, "bader_charge_e": -1.02, "bader_charges_e": {"C1": 0.03, "C5": 0.5, "C7": 0.02, "O11": -1.11, "Si12": 0.17}, "work_function_eV": {"clean": 4.54, "with_it": 4.31}, "d_band_centre_of_the_bonded_atoms_when_clean_eV": 0.95, "moment_of_the_cell_μB": {"clean": 2.07, "with_it": 0.43}, "largest_move_of_a_slab_atom_Å": 0.33, "wavenumbers_cm-1": "158i 39 51 65 136 161 225 229 234 257 265 400 432 506 532 789 839 903 916 962 1093 1117 1148 1301 1308 1345 1362 1426 1430 1437 1452 1773 2873 2940 2943 3009 3013 3017 3022", "structure_Å": "C1 0.00 0.00 4.11; H2 -0.05 -0.58 5.04; H3 -0.98 -0.03 3.62; H4 0.23 1.04 4.37; C5 1.07 -0.57 3.19; H6 0.82 -1.63 2.95; C7 2.47 -0.51 3.77; H8 3.20 -0.91 3.06; H9 2.75 0.54 4.00; H10 2.53 -1.09 4.70; O11 1.05 0.12 1.95; Si12 1.24 2.56 1.66; H13 -0.29 2.77 1.84; Ti(s) 1.10 0.20 0.12; Ti(s) -0.51 2.89 -0.19; Ti(s) 2.76 2.92 -0.19; Si(s) 1.13 4.87 0.00"}}, "doubts": ["Some of these results are doubtful; see the notes after them."], "notes_on_the_results": {"doubts": ["SiHOCH(CH3)2* has no spin in r²SCAN+rVV10, which would make the slab a stronger magnet. Its energy includes rev-vdW-DF2's change with spin less the clean slab's, of -0.01 eV.", "SiHOCH(CH3)2* had the program's warning on its electronic state: unconfirmed state.", "CH3CH(CH3)O* has no spin in r²SCAN+rVV10, which would make the slab a stronger magnet. Its energy includes rev-vdW-DF2's change with spin less the clean slab's, of -0.03 eV.", "CH3CH(CH3)O* had the program's warning on its electronic state: unconfirmed state.", "SiH* has no spin in r²SCAN+rVV10, which would make the slab a stronger magnet. Its energy includes rev-vdW-DF2's change with spin less the clean slab's, of -0.01 eV.", "SiH* had the program's warning on its electronic state: unconfirmed state.", "The top has no spin in r²SCAN+rVV10, which would make the slab a stronger magnet. Its energy includes rev-vdW-DF2's change with spin less the clean slab's, of -0.01 eV.", "The top had the program's warning on its electronic state: unconfirmed state."]}, "run_times": ["a search for a fragment's poses with the learned potential PET-MAD (103 atoms): 740 s on 16 vCPUs (Intel Xeon).", "a search for a step's saddles with the learned potential PET-MAD (103 atoms): 784 s on 16 vCPUs (AMD EPYC).", "rev-vdW-DF2 search for a saddle and its ends in our DFT code, with the learned potential PET-MAD choosing the steps, 2 runs (103 atoms): 1,264 to 2,899 s each on 16 vCPUs (AMD EPYC).", "rev-vdW-DF2 relaxation of a slab in our DFT code (90 atoms): 360 s on 16 vCPUs (AMD EPYC).", "rev-vdW-DF2 single point on a slab in our DFT code, with a search for lower electronic states, 4 runs (90 to 103 atoms): 38 to 9,352 s each on 16 vCPUs (AMD EPYC, Intel Xeon).", "r²SCAN+rVV10 single point on a slab in our DFT code, with a search for lower electronic states, 2 runs (90 to 103 atoms): 279 to 334 s each on 16 vCPUs (Intel Xeon).", "optB88-vdW single point on a slab in our DFT code, with a search for lower electronic states (90 atoms): 889 s on 16 vCPUs (AMD EPYC).", "RPBE single point on a slab in our DFT code, with a search for lower electronic states (90 atoms): 1,175 s on 16 vCPUs (AMD EPYC).", "searches for saddles and their ends with a learned potential, and not DFT (103 atoms): 21 s on one shared H100.", "rev-vdW-DF2 single point on a slab in our DFT code, with a search for lower electronic states (103 atoms): 1,103 s on 32 vCPUs (AMD EPYC).", "optB88-vdW single point on a slab in our DFT code, with a search for lower electronic states (103 atoms): 2,809 s on 32 vCPUs (Intel Xeon).", "RPBE single point on a slab in our DFT code, with a search for lower electronic states (103 atoms): 882 s on 32 vCPUs (Intel Xeon).", "rev-vdW-DF2 force constants of an adsorbate by finite differences in our DFT code, 3 runs (103 atoms): 817 to 1,764 s each on 16 vCPUs (AMD EPYC)."]}